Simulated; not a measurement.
{"formula": "SrAu2(NH3)2", "space_group": "C2/m", "property": "band gap", "method": {"name": "HSE06, without phonons or spin–orbit coupling, but for the values that name the coupling", "program": "dft", "known_error": "In our tests HSE06 closed several narrow gaps, of up to 0.3 eV, and an optical one of 0.75 eV. A zero can also be false where the real crystal has a lower symmetry."}, "notes": ["The calculation keeps the crystal's symmetry, so it could miss a gap that needs orbitals or charges to order, or atoms to pair."], "caution": "The crystal's structure or ground state is in some doubt; see the notes after the results.", "structure": {"cell": {"a": 10.473, "b": 4.858, "c": 6.231, "beta": 114.79}, "sites": [["Sr", "2a", 0, 0, 0], ["Au", "4i", 0.3281, 0, 0.0745], ["N", "4i", 0.1412, 0, 0.4719], ["H", "4i", 0.2477, 0, 0.5289], ["H", "8j", 0.1224, 0.1658, 0.5567]], "relaxed_in": "r²SCAN+rVV10", "starting_structure": "a calculated one from the Alexandria database"}, "values": {"band_gap_eV": 0.0, "band_gap_with_spin_orbit_eV": 0.0}, "ground_state": {"method": "r²SCAN+rVV10", "program": "dft", "energy_above_hull_meV_per_atom": 85, "band_gap_eV": 0.0, "band_gap_with_spin_orbit_eV": 0.0, "magnetic_order": "none"}, "notes_on_the_results": {"notes": ["The valence and conduction bands overlap, by at least 0.26 eV.", "When HSE06 is made self-consistent with spin–orbit coupling, any gap is still under 0.05 eV.", "The remaining notes are on the crystal's structure and ground state.", "The crystal's relaxation began in space group P-1 with 11 atoms in the primitive cell, and ended within 0.03 Å of the higher symmetry of space group C2/m.", "The ground state's bands, in r²SCAN+rVV10, touch or overlap only slightly, and that functional can close a real gap."]}, "run_times": {"this_property": ["HSE06 single point with band energies (11 atoms, 135 k-points, bands at 5 k-points): 26 s on 16 vCPUs (Intel Xeon).", "HSE06+SOC single point with band energies (11 atoms, 135 k-points, bands at 1 k-point): 3.2 min on 16 vCPUs (Intel Xeon).", "Together these used 58 vCPU-minutes."]}}